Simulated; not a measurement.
{"formula": "C12H15Cl2NO4", "space_group": "P-1", "property": "effective masses", "method": {"name": "r²SCAN+rVV10 without spin–orbit coupling or phonons, as the bare bands' conductivity masses, averaged over each edge's carriers at 300 K", "program": "The DFT code and BoltzTraP2 26.3.1"}, "notes": ["A carrier's mass is the harmonic mean over directions.", "The distance to the next band is the least at one k-point, among the states within 0.1 eV of the edge.", "A density-of-states mass gives the effective density of states at 300 K, and can lie under the conductivity mass where a band isn't parabolic.", "Values are capped at 50 mₑ. A heavier mass is only rough, and the interpolation's noise can make it far too light.", "Coordinates of k are in the reciprocal axes of the conventional cell.", "The remaining notes are on the crystal's structure and ground state.", "In a crystal of molecules, the gap in r²SCAN+rVV10 was typically 35 to 45% narrower than by G₀W₀ in our tests."], "structure": {"cell": {"a": 5.202, "b": 11.025, "c": 11.399, "alpha": 87.21, "beta": 85.03, "gamma": 76.63}, "sites": [["C", "2i", 0.0062, 0.0252, 0.2119], ["C", "2i", 0.0514, 0.762, 0.3395], ["C", "2i", 0.0697, 0.6366, 0.3169], ["C", "2i", 0.1206, 0.4217, 0.6296], ["C", "2i", 0.146, 0.175, 0.5802], ["C", "2i", 0.2197, 0.944, 0.2842], ["C", "2i", 0.2796, 0.4176, 0.0599], ["C", "2i", 0.2886, 0.2739, 0.9159], ["C", "2i", 0.3213, 0.3618, 0.5499], ["C", "2i", 0.3246, 0.2396, 0.5258], ["C", "2i", 0.482, 0.3273, 0.1284], ["C", "2i", 0.5134, 0.8252, 0.0225], ["H", "2i", 0.0779, 0.411, 0.0918], ["H", "2i", 0.0854, 0.2668, 0.9457], ["H", "2i", 0.1652, 0.0782, 0.5613], ["H", "2i", 0.1878, 0.9753, 0.3752], ["H", "2i", 0.2265, 0.5894, 0.2551], ["H", "2i", 0.2988, 0.5126, 0.0715], ["H", "2i", 0.311, 0.8252, 0.0572], ["H", "2i", 0.2895, 0.1783, 0.1466], ["H", "2i", 0.3185, 0.2608, 0.8215], ["H", "2i", 0.3169, 0.6635, 0.8989], ["H", "2i", 0.4152, 0.9567, 0.2508], ["H", "2i", 0.3783, 0.8673, 0.8582], ["H", "2i", 0.4457, 0.3415, 0.2228], ["H", "2i", 0.4689, 0.4074, 0.5075], ["H", "2i", 0.4451, 0.0841, 0.9656], ["O", "2i", 0.0189, 0.1383, 0.1971], ["O", "2i", 0.1679, 0.0213, 0.8249], ["O", "2i", 0.2364, 0.8137, 0.2794], ["O", "2i", 0.3221, 0.3952, 0.937], ["N", "2i", 0.4674, 0.1975, 0.106], ["Cl", "2i", 0.1139, 0.5743, 0.664], ["Cl", "2i", 0.4353, 0.8351, 0.5791]], "relaxed_in": "r²SCAN+rVV10", "starting_structure": "a measured one from the Crystallography Open Database"}, "values": {"electron_mass_mₑ": "over 50", "electron_masses_by_direction_mₑ": {"at 10° from a": 47, "at 16° from the normal to the ac plane": "over 50", "at 13° from c": "over 50"}, "electron_density_of_states_mass_mₑ": 15, "effective_density_of_conduction_states_at_300_K_per_cm3": 1.5e+21, "conduction_bottom_at": "zone-boundary point k = (0, 0.5, 0.5)", "distance_to_the_next_conduction_band_eV": 0.08, "hole_mass_mₑ": 10, "hole_masses_by_direction_mₑ": {"at 14° from b": 5.2, "at 19° from the normal to the bc plane": 13, "at 10° from the normal to the ab plane": "over 50"}, "hole_density_of_states_mass_mₑ": 9.0, "effective_density_of_valence_states_at_300_K_per_cm3": 6.7e+20, "valence_top_at": "zone-boundary point k = (0, 0.5, 0)", "distance_to_the_next_valence_band_eV": 0.02}, "ground_state": {"method": "r²SCAN+rVV10", "program": "dft", "energy_above_hull_meV_per_atom": 254, "magnetic_order": "none"}, "notes_on_the_results": {"notes": ["The conduction band comes within 0.02 eV of its bottom at a point near k = (0.11, 0.5, −0.19) too.", "Electrons, whose edge lies at the zone-boundary point k = (0, 0.5, 0.5): 47.2 mₑ at 10° from a, 140 at 16° from the normal to the ac plane and 260 at 13° from c, with a harmonic mean of 93. Their band comes within 0.02 eV of that edge at a point near k = (0.11, 0.5, −0.19), where the gap counts as direct. Their density-of-states mass, with all bands and valleys, is 15.1 mₑ. At the edge's own wavevector, the next band lies 0.11 eV higher. Among the states within 0.1 eV of the edge, that vertical distance falls to about 0.08 eV.", "The valence band comes within 0.02 eV of its top at a point near k = (0.11, 0.5, −0.19) too.", "Holes, whose edge lies at the zone-boundary point k = (0, 0.5, 0): 5.17 mₑ at 14° from b, 13.0 at 19° from the normal to the bc plane and 61 at 10° from the normal to the ab plane, with a harmonic mean of 10.5. Their band comes within 0.02 eV of that edge at a point near k = (0.11, 0.5, −0.19), where the gap counts as direct. Their density-of-states mass, with all bands and valleys, is 8.97 mₑ. At the edge's own wavevector, the next band lies 0.17 eV lower. Among the states within 0.1 eV of the edge, that vertical distance falls to about 0.02 eV.", "The remaining notes are on the crystal's structure and ground state.", "Its volume ends 6% smaller than in the measured structure from which it began. The calculation leaves out thermal and zero-point expansion."], "on_the_method": {"known_error": "We have no test on crystals of molecules or on bands as narrow as its electrons' and holes', whose masses depend strongly on the functional, and whose real carriers often hop as small polarons."}}, "run_times": {"this_property": ["r²SCAN+rVV10 single point with band energies, 5 runs (68 atoms, 16 k-points): from 11 s (bands at 1 k-point) to 1.9 min (bands at 320 k-points) on 16 vCPUs (Intel Xeon), summing to 4.3 min.", "BoltzTraP2, band interpolation and Boltzmann transport (68 atoms, 5 bands, 303 irreducible k-points): 3 s on 4 vCPUs (AMD EPYC).", "Together these used 69 vCPU-minutes."]}}